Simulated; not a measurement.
{"formula": "Sr3In3Sn", "space_group": "C2/m", "property": "electric field gradients and quadrupole couplings", "method": {"name": "r²SCAN", "program": "dft", "known_error": "In our tests on 74 crystals, 83 quadrupole couplings of various elements lay typically 10% from the measured ones, and within 25% four times in five, though small ones can be far off."}, "notes": ["The gradients are for atoms at rest. Vzz is the tensor's principal value of largest size. A coupling is the size of eQVzz/h, for the isotope's tabulated quadrupole moment Q (Stone, IAEA, INDC(NDS)-0833, 2021). A site's number counts its element's sites in the structure's order.", "Spin–orbit coupling is left out, which can move the gradients at and beside In and Sn. In our tests it moved some heavy elements' by next to nothing, and Bi's in Bi₂Se₃ by over half."], "caution": "Some of these results are doubtful; see the notes after them.", "structure": {"cell": {"a": 12.165, "b": 4.952, "c": 16.513, "beta": 108.88}, "sites": [["Sr", "4i", 0.0212, 0, 0.3776], ["Sr", "4i", 0.1077, 0, 0.9254], ["Sr", "4i", 0.2358, 0, 0.2262], ["In", "4i", 0.3623, 0, 0.4664], ["In", "4i", 0.3939, 0, 0.9231], ["In", "4i", 0.4772, 0, 0.7724], ["Sn", "4i", 0.2681, 0, 0.6151]], "relaxed_in": "r²SCAN", "starting_structure": "a calculated one from the Alexandria database"}, "values": {"sites": {"Sr1": {"Vzz_1e21_V_per_m2": 2.46, "asymmetry": 0.1, "isotope": "87Sr", "quadrupole_coupling_size_MHz": 18.2, "highest_NQR_line_MHz": 3.03}, "Sr2": {"Vzz_1e21_V_per_m2": -1.41, "asymmetry": 0.9, "isotope": "87Sr", "quadrupole_coupling_size_MHz": 10.4, "highest_NQR_line_MHz": 1.61}, "Sr3": {"Vzz_1e21_V_per_m2": -1.67, "asymmetry": 0.27, "isotope": "87Sr", "quadrupole_coupling_size_MHz": 12.3, "highest_NQR_line_MHz": 2.04}, "In1": {"Vzz_1e21_V_per_m2": -2.04, "asymmetry": 0.56, "Vzz_axis": "at 62° to its shortest bond (to Sn)", "isotope": "115In", "quadrupole_coupling_size_MHz": 38.0, "highest_NQR_line_MHz": 6.17}, "In2": {"Vzz_1e21_V_per_m2": -3.39, "asymmetry": 0.25, "Vzz_axis": "at 30° to its shortest bond (to In)", "isotope": "115In", "quadrupole_coupling_size_MHz": 63.2, "highest_NQR_line_MHz": 10.5}, "In3": {"Vzz_1e21_V_per_m2": 13.9, "asymmetry": 0.22, "Vzz_axis": "towards a neighbouring Sn", "isotope": "115In", "quadrupole_coupling_size_MHz": 259, "highest_NQR_line_MHz": 43.0}, "Sn": {"Vzz_1e21_V_per_m2": -4.41, "asymmetry": 0.23}}}, "ground_state": {"method": "r²SCAN", "program": "dft", "energy_above_hull_meV_per_atom": 99, "magnetic_order": "none"}, "notes_on_the_results": {"notes": ["By Löwdin's projections, In1's p orbital along the axis of Vzz holds 0.70 electrons, and the two across it 0.67 each on average; In2's p orbital along the axis of Vzz holds 0.84 electrons, and the two across it 0.79 each on average; In3's p orbital along the axis of Vzz holds 0.63 electrons, and the two across it 0.86 each on average. These counts move charge from anions to cations, so they compare only between sites with like neighbours, and to about 0.03 electron. In our tests such counts followed large changes of a gradient, but not always those of about 10%.", "At Sr1, Sr2, Sr3 and Sn, a coarser mesh of k-points may change the gradient by up to a quarter, or by 0.04 × 10²¹ V/m² where it is small.", "Where the asymmetry is near 1, Vzz's sign and axis say little."]}, "run_times": {"this_property": ["r²SCAN single point with electric field gradients, 2 runs (14 atoms): 19 s (225 k-points) and 25 s (432 k-points) on 16 vCPUs (AMD EPYC).", "r²SCAN single point (14 atoms, 225 k-points): 22 s on 16 vCPUs (AMD EPYC).", "Together these used 18 vCPU-minutes."]}}